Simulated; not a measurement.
{"formula": "Ca3Ti2O7", "space_group": "Cmcm", "property": "dielectric response", "method": {"name": "r²SCAN perturbation theory, at 0 K", "program": "dft"}, "notes": ["The indices and the reflectance, at normal incidence, hold well below the gap and above the vibrations, and the polarisability is by Clausius and Mossotti's relation. A single permittivity is a mean over directions, and the single index and the reflectance follow from the mean electronic permittivity. The principal indices are listed lowest first, and the birefringence is their spread.", "Tensors have x along a and y in the plane of a and b, and a Born tensor is that of the atom at its site's listed position, with a row for each direction of the field. An element's sites are numbered in the structure's order.", "The listed frequencies are harmonic, at Γ and transverse, with each degenerate set given once, and a negative one is imaginary. Stability away from Γ wasn't calculated.", "The remaining notes are on the crystal's structure and ground state.", "The gap in r²SCAN is typically 20 to 30% too narrow, by our tests."], "caution": "Some of these results are doubtful; see the notes after them.", "values": {"static_permittivity": null, "electronic_permittivity": 4.92, "ionic_permittivity": null, "refractive_index": 2.22, "principal_refractive_indices": [2.195, 2.219, 2.243], "birefringence": 0.048, "reflectance_below_the_gap": 0.143, "electronic_polarisability_Å3_per_formula_unit": 19.3, "static_permittivity_tensor": null, "electronic_permittivity_tensor": [[4.82, 0, 0], [0, 5.03, 0], [0, 0, 4.92]], "born_charges_e": [{"site": "Ca1", "mean": 2.38, "tensor": [[2.11, 0, 0], [0, 2.56, 0], [0, 0, 2.46]]}, {"site": "Ca2", "mean": 2.48, "tensor": [[2.8, 0.18, 0], [-0.05, 2.38, 0], [0, 0, 2.24]]}, {"site": "Ti", "mean": 6.41, "tensor": [[5.82, 0.55, 0], [-0.45, 6.83, 0], [0, 0, 6.57]]}, {"site": "O1", "mean": -2.88, "tensor": [[-4.65, 0, 0], [0, -2.11, 0], [0, 0, -1.86]]}, {"site": "O2", "mean": -2.94, "tensor": [[-1.68, 0, 0], [0, -3.58, 1.5], [0, 1.63, -3.54]]}, {"site": "O3", "mean": -3.01, "tensor": [[-1.59, 0, 0], [0, -3.77, -1.67], [0, -1.78, -3.67]]}, {"site": "O4", "mean": -2.69, "tensor": [[-4.08, -0.18, 0], [-0.25, -2.09, 0], [0, 0, -1.9]]}], "infrared_active_frequencies_cm-1": [-102, -41, 147, 159, 168, 204, 205, 207, 210, 229, 253, 259, 266, 286, 324, 336, 359, 374, 419, 477, 483, 519, 523, 526, 553, 576, 724, 822], "permittivity_that_each_adds": null, "other_optical_frequencies_cm-1": [-85, 13, 58, 110, 111, 111, 140, 165, 169, 175, 178, 179, 195, 204, 209, 236, 249, 250, 258, 260, 281, 290, 292, 326, 339, 355, 369, 432, 452, 454, 460, 480, 493, 494, 511, 512, 523, 547, 564, 668, 832], "highest_polar_longitudinal_frequency_cm-1": 828}, "measured": ["Measured on Ca3Ti2O7 (Cmc21): refractive index 2.16 (at 589 nm, along c).", "Measured on Ca3Ti2O7 (Cmc21): refractive index 2.22 (at 589 nm, in the basal plane)."], "structure": {"cell": {"a": 19.218, "b": 5.489, "c": 5.41}, "sites": [["Ca", "4c", 0, 0.2415, 0.25], ["Ca", "8g", 0.1864, 0.2354, 0.25], ["Ti", "8g", 0.1002, 0.7469, 0.25], ["O", "4c", 0, 0.6717, 0.25], ["O", "8e", 0.0839, 0, 0], ["O", "8e", 0.3858, 0, 0], ["O", "8g", 0.1986, 0.8175, 0.25]], "relaxed_in": "r²SCAN", "starting_structure": "a calculated one from the Open Quantum Materials Database"}, "ground_state": {"method": "r²SCAN", "program": "dft", "energy_above_hull_meV_per_atom": 20, "magnetic_order": "none"}, "notes_on_the_results": {"notes": ["The static permittivity is too unsure to count as a result. A vibration at Γ is imaginary, at 102i cm⁻¹, so in r²SCAN the crystal would distort, unless zero-point motion or heat holds it. The ions' response holds only at a minimum. Moving the atoms along the vibration at 102i cm⁻¹ would lower the space group to Cmc2_1. From the electrons and the real vibrations alone, the static permittivity would be 28.6 along a, 84.9 along b and 23.6 along c, with a mean of 45.7. That leaves out a polar vibration that came out imaginary or at zero, so a real crystal's value may be far higher for a field along that vibration's dipole.", "The lowest optical vibration's kinetic energy is 66% O and 34% Ca, and the highest one's 100% O.", "By site, the lowest vibration's kinetic energy is 32% O2, 24% O3, 21% Ca2 and 13% Ca1.", "The structure's symmetry forbids piezoelectricity.", "The remaining notes are on the crystal's structure and ground state.", "Another structure of this formula, one from the Materials Project in space group Cmc2_1, lies 9 meV per atom below the crystal."], "on_the_method": {"known_error": "In our tests against measurements, in r²SCAN, electronic permittivities under 5, in transition metals' compounds, were typically 10% off (4 crystals)."}}, "run_times": {"this_property": ["r²SCAN DFPT Γ-point phonons, permittivity and Born charges with their ground state (24 atoms, 75 k-points, further k-points of its own for the field's response): 96 s on 16 vCPUs (Intel Xeon)."]}}